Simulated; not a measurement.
{"formula": "Zn2GaO2N", "space_group": "Cmc2_1", "property": "point defect", "of": {"defect": "C on O's site"}, "method": {"name": "DD-RSH-CAM supercell at one k-point, with the atoms held where r²SCAN left them after a search in PBEsol, and corrected for its size", "program": "VASP 6.6.1, with our DFT code for the band gap and the permittivities, and pydefect 0.10.1 for the correction", "known_error": "Four deep acceptors' levels were 0.4 to 1.2 eV deeper than measured."}, "notes": ["Charges from +4 to −2 were calculated, in a supercell of 72 atoms whose images lie 9.6 Å apart. There, at one mean-value k-point, away from Γ, VASP relaxed 28 defect structures with PBEsol, and then, with r²SCAN, the best at each charge that the defect held. A relaxation stops, often at its first step in the second functional, once it is predicted to gain under 4 meV more in the first or 8 meV in the second, and that gain is counted. One that runs out of steps may have up to 50 meV left. The size correction (after Kumagai and Oba) uses a static permittivity of 9.2 to 10.6 by axis.", "In our tests on nine oxides of Zn, Cd or main-group metals, DD-RSH-CAM's gap was always wider than the measured one, by 0.7 eV on average. So this gap may be too wide, and levels may lie nearer one edge or both than is given.", "The remaining notes are on the crystal's structure and ground state.", "The gap of an oxide of Zn, Cd, In or tetravalent Sn in r²SCAN is often half the real one."], "caution": "Some of these results are doubtful; see the notes after them.", "values": {"host_band_gap_eV": 3.53, "stable_charges": [4, 2, 0, -1], "further_charges_may_be_stable": true, "transition_levels": [{"charges": "+4/+2", "above_valence_band_eV": 1.45, "below_conduction_band_eV": 2.08}, {"charges": "+2/0", "above_valence_band_eV": 2.26, "below_conduction_band_eV": 1.28}, {"charges": "0/-1", "above_valence_band_eV": 2.63, "below_conduction_band_eV": 0.9}]}, "structure": {"cell": {"a": 9.607, "b": 5.59, "c": 5.229}, "sites": [["Zn", "8b", 0.1613, 0.1707, 0], ["Ga", "4a", 0, 0.3443, 0.4941], ["O", "8b", 0.1602, 0.1729, 0.6118], ["N", "4a", 0, 0.3433, 0.1331]], "relaxed_in": "r²SCAN", "starting_structure": "a calculated one from the Alexandria database"}, "ground_state": {"method": "r²SCAN", "program": "our DFT code", "energy_above_hull_meV_per_atom": 18, "magnetic_order": "none"}, "notes_on_the_results": {"notes": ["VASP then ran DD-RSH-CAM on eight of the defect's structures and on the perfect cell, with the atoms held. Those are the states that were stable in r²SCAN or might become so, and the hybrid hasn't tested any other charge. The valence-band top is the perfect cell's highest level, moved by r²SCAN's step from its k-point to the true top, and the gap of 3.5 eV is DD-RSH-CAM's by our DFT code. DD-RSH-CAM's share of exact exchange falls from 100% at short range to 21% at long range, which is the inverse of the crystal's electronic permittivity, and is half way between at 0.3 Å.", "As the Fermi level rises through the gap, the defect's charge goes from +4 to +2, then 0, then −1. (+4/+2) lies 1.45 eV above the valence-band top and 2.08 eV below the conduction-band bottom. It takes more than one electron at once, but there the charge +3 lies 0.10 eV higher, so near that a negative U isn't shown. (+2/0) lies 2.26 eV above the valence-band top and 1.28 eV below the conduction-band bottom. It takes more than one electron at once (negative U), and there the charge +1 lies 0.59 eV higher. (0/−1) lies 2.63 eV above the valence-band top and 0.90 eV below the conduction-band bottom.", "Counting from the valence-band top, the study from r²SCAN's energies, in HSE06's gap of 2.6 eV, has (+4/+3) at 0.65 eV; (+3/+2) at 0.69 eV; (+2/0) at 1.27 eV; (0/−1) at 1.98 eV. That puts (+4/+3) 1.99 eV, (+3/+2) 1.95 eV, (+2/0) 1.37 eV and (0/−1) 0.66 eV below HSE06's conduction-band bottom.", "At a charge of −1, with one unpaired electron and 47% of the atoms' spin on one C, it has 1 Ga at 1.93 Å and 3 Zn at 1.95 Å, where O had 1 Ga at 1.91 Å and 3 Zn at 2.02 Å. At a charge of 0, with two unpaired electrons and 48% of the atoms' spin on one C, it has 3 Zn at 1.99 to 2.02 Å and 1 Ga at 1.99 Å, where O had 1 Ga at 1.91 Å and 3 Zn at 2.02 Å. At a charge of +2, it has 1 O at 1.33 Å, 1 N at 1.35 Å and 1 Zn at 1.93 Å, where O had 1 Ga at 1.91 Å and 3 Zn at 2.02 Å (of which 2 Zn are now 3.14 to 3.89 Å away and 1 Ga is now 2.74 Å away), and lies 2.2 Å off the site, and one O atom has moved 1.1 Å towards the defect's site. At a charge of +4, it has 1 O at 1.28 Å, 1 N at 1.36 Å and 1 Ga at 1.96 Å, where O had 1 Ga at 1.91 Å and 3 Zn at 2.02 Å (of which 3 Zn are now 2.78 to 4.27 Å away), and lies 2.1 Å off the site, and one N atom has moved 0.9 Å towards the defect's site.", "At a charge of +2, DD-RSH-CAM leaves a force of 1.7 eV/Å, net of any in the perfect cell, on an atom, so that state might gain up to some tenths of an eV by relaxing.", "No charge more positive than +4 was calculated, though it may reach one, so a level may be missing. Each charge's spin was chosen at a k-point that splits degenerate levels, and in PBEsol unless another came close there, so a higher one may be the true one. At a charge of +2 and +4 it has moved so far that it is really an interstitial beside a vacancy. Only the nearest neighbours are listed, so longer bonds may be left out."]}, "run_times": {"this_property": ["Our DFT code, r²SCAN DFPT permittivity and Born charges with their ground state (12 atoms, 5×5×5 k-mesh, further k-points of its own for the field's response): 55 s on 16 vCPUs (AMD EPYC).", "Our DFT code, RPA@r²SCAN dielectric matrix at one q-point with its ground state (12 atoms, 4 k-points, 1,260 empty bands, 150 eV screening cutoff): 20 s on 16 vCPUs (AMD EPYC).", "Our DFT code, DD-RSH-CAM single point (12 atoms, 64 k-points): 51 s on 16 vCPUs (AMD EPYC).", "Our DFT code, r²SCAN single point (12 atoms, 72 k-points): 18 s on 4 vCPUs (AMD EPYC 7R43).", "Our DFT code, HSE06 single point (12 atoms, 64 k-points): 21 s on 16 vCPUs (AMD EPYC).", "Our DFT code, r²SCAN single point with band energies (12 atoms, 126 k-points, bands at 4 k-points): 10 s on 4 vCPUs (Intel Xeon Platinum 8375C).", "Our DFT code, r²SCAN DFPT Γ-point phonons, permittivity and Born charges with their ground state (12 atoms, 5×5×5 k-mesh, further k-points of its own for the field's response): 4.1 min on 4 vCPUs (Intel Xeon Platinum 8488C).", "pydefect, finite-size charge corrections, 41 runs: 2 to 3 s each on 4 vCPUs (AMD EPYC), summing to 1.7 min.", "Its runs, timed or not, include those on the perfect crystal, and the semilocal search for the defect's structures."]}}